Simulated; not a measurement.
{"formula": "RbBiSnBr6", "space_group": "P312", "property": "refractive index and optical absorption", "method": {"name": "r²SCAN with spin–orbit coupling, by independent particles, with the shift that would give HSE06's gap without the coupling, and without excitons, local fields or phonons", "program": "dft", "known_error": "In our tests it missed 15 measured gaps of compounds of Tl, Pb or Bi by 0.4 eV on average, mostly too low, and eight refractive indices were 4% too high."}, "notes": ["Each transition is smeared by 0.1 eV, which limits how well an onset is placed.", "The remaining notes are on the crystal's structure and ground state.", "Without spin–orbit coupling, the gap in r²SCAN+rVV10 of a compound of Pb, Bi or Po can be far wider than the real one, as it is in PbTe and Bi₂Te₃.", "With spin–orbit coupling a gap in r²SCAN+rVV10 is usually too narrow, so it needn't be nearer the real one than the gap without."], "caution": "Some of these results are doubtful; see the notes after them.", "values": {"refractive_index_at_long_wavelengths": 2.08, "electronic_permittivity": 4.33, "refractive_index_at_589_nm": 2.23, "refractive_index_at_589_nm_by_polarisation": {"across c": 2.25, "along c": 2.2}, "birefringence_at_long_wavelengths": 0.024, "birefringence_at_589_nm": 0.043, "abbe_number": null, "onset_of_direct_absorption_at_1_per_μm_eV": 2.54, "onset_above_band_gap_eV": 0.22, "onset_of_direct_absorption_at_10_per_μm_eV": 3.28, "direct_absorption_at_589_nm_per_μm": 0, "efficiency_of_an_ideal_solar_cell_0.5_μm_thick_by_direct_absorption_percent": 8.7}, "structure": {"cell": {"a": 7.546, "c": 7.098}, "sites": [["Rb", "1a", 0, 0, 0], ["Bi", "1d", "1/3", "2/3", 0.5], ["Sn", "1f", "2/3", "1/3", 0.5], ["Br", "6l", 0.0108, 0.3801, 0.2595]], "relaxed_in": "r²SCAN+rVV10", "starting_structure": "a calculated one from the Alexandria database"}, "ground_state": {"method": "r²SCAN+rVV10", "program": "dft", "energy_above_hull_meV_per_atom": 44, "magnetic_order": "none"}, "notes_on_the_results": {"notes": ["Every transition is moved up by 0.43 eV, which without the coupling would make the least direct gap 3.19 eV, as in HSE06. The coupling narrows r²SCAN's least direct gap by 0.84 eV, to 1.91 eV, which the shift makes 2.35 eV. It narrows r²SCAN's band gap by 0.82 eV, and the same change turns the 3.14 eV in HSE06 into 2.32 eV.", "Some polarisation reaches 1 per μm at 2.50 eV, but from 2.86 to 3.12 eV none does, and only at 3.13 eV do they all. By axis, it is first reached at 2.50 eV across c and 3.13 eV along c. In between, the strongest absorption falls back to 0.09 per μm, at 3.02 eV.", "Up to 9 eV, the mean ε₂, smoothed by 0.1 eV, has peaks of 0.23 at 2.7 eV, 3.8 at 3.5 eV, 5.8 at 4.6 eV and 6.2 at 6.0 eV.", "The mean index rises by 0.1558 from 656 to 486 nm, for an Abbe number of 7.9, which doesn't count, since the crystal absorbs at or near those wavelengths.", "Sunlight (AM1.5G) offers 8.7 mA/cm² above the band gap of 2.32 eV, of which a film 500 nm thick on a mirror, with no reflection at its front, absorbs 4.7. With only the radiative loss of a perfect absorber with that gap, a film's efficiency would be 8.7%.", "Without the coupling, by the same functional and shift, absorption would reach 1 per μm at 3.34 eV, which is 0.20 eV above its band gap of 3.14 eV; the spread between polarisations would be 0.15 eV; the index at 589 nm would be 2.15; the Abbe number would be 13.1; a film's efficiency would be 2.0%.", "A weaker band lies below the main absorption, and the onset at 1 per μm may be either's."]}, "run_times": {"this_property": ["r²SCAN single point, 2 runs (9 atoms): 11 s (36 k-points) and 20 s (150 k-points) on 4 vCPUs (Intel Xeon).", "r²SCAN single point with band energies, 2 runs (9 atoms, 36 k-points): 17 s (bands at 9 k-points) and 23 s (bands at 39 k-points) on 4 vCPUs (Intel Xeon).", "HSE06 single point with band energies (9 atoms, 36 k-points, bands at 3 k-points): 27 s on 16 vCPUs (Intel Xeon).", "r²SCAN+SOC single point with band energies (9 atoms, 36 k-points, with a search for the band edges over many further k-points): 14 s on 16 vCPUs (Intel Xeon).", "r²SCAN+SOC single point with independent-particle optics (9 atoms, 4×4×4 k-mesh, 16×16×16 k-mesh for the optics, 198 bands): 9.5 min on 16 vCPUs (Intel Xeon).", "r²SCAN single point with independent-particle optics (9 atoms, 4×4×4 k-mesh, 16×16×16 k-mesh for the optics, 99 bands): 82 s on 16 vCPUs (Intel Xeon).", "r²SCAN single point with independent-particle optics (9 atoms, 4×4×4 k-mesh, 99 bands, k·p interpolation between the k-points): 76 s on 4 vCPUs (Intel Xeon).", "Together these used 3.2 vCPU-hours."]}}